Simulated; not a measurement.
{"step": "MoI4* + Si* → MoI3* + SiI*", "face": "Mo₅Si₃(110)", "about": "Part of a network of reactions for the thermal atomic layer deposition of Mo5Si3 on itself. The slab was cut from the crystal at rev-vdW-DF2's lattice (a = 9.661, c = 4.905 Å), and is 6.8 Å thick, with its lowest 39% of atoms held and Si outermost. In rev-vdW-DF2 it had the lowest surface energy of 18 endings of 3 low-index faces that aren't polar, each in its smallest cell, at chemical potentials midway between those of the film's equilibria with its two neighbouring solids. In rev-vdW-DF2's tests of this slab with Cl, CO and an adatom, a finer k-mesh than the energies' moved an energy of adsorption by up to 0.01 eV (0.7%), a wider cell (where the site was the same) by 0.010 eV (0.5%), and more held layers by 0.11 eV (5.8%), where the percentages are of those energies' mean size.", "method": "Plane-wave PAW DFT in our DFT code. rev-vdW-DF2 made the structures and vibrations, from starts that learned potentials proposed, and r²SCAN+rVV10, optB88-vdW and RPBE are single points on those structures. optB88-vdW is close kin to rev-vdW-DF2, so their agreement shows little, and RPBE has no dispersion, so it binds large fragments too weakly. A star marks what is adsorbed. Each fragment is alone in its cell on a clean face, where a film that grows is crowded and rough. Energies are electronic, with no zero-point energy unless they say so. The slab is Mo30Si24, with its lowest 21 atoms held, in a cell of 1.01 nm² by 25 Å, with a dipole correction. Its k-mesh is 2×2 shifted for structures and 3×3 for energies, which are extrapolated from a Gaussian smearing of 0.2 eV. Each energy had a search for lower electronic states. rev-vdW-DF2's also tested for a magnet, and the other methods have spin only where it found one. Wavenumbers are with the slab held still, so by the reduced mass the stretch of a bond to one of its atoms is too low, by up to about half where that atom is much the lighter. Reactants and products are each at their lowest found, and apart, from runs that aren't among those timed here. For a metal complex that any cycle doses, a whole silane, H2, O2, O3 and N2O, that is only among the forms in which it lands from the gas. Atoms count as bonded within 1.22 times the sum of their covalent radii plus 0.1 Å, and hollows of different stacking aren't told apart.", "search": "The learned potential PET-MAD began 36 scans and 80 guesses with the bonds half made, and refined the lowest, which it also tried at 24 other places. Another learned potential climbed from 32 copies of the lowest tops. DFT tried 4 of the lowest paths, and a lower one may exist. Moves between sites and conformers are taken to be faster than the step. One calculator jumped between all these structures, which is the likely cause of any warning on its trajectory's energy.", "known_errors": ["Against 15 barriers of small molecules on Ru, Rh, Ir and NiAl, derived from measurements (three are those of functionals that match molecular beams, one of them RPBE), the mean absolute error was 0.41 eV (46% of the mean size) in rev-vdW-DF2, 0.50 (55%) in r²SCAN+rVV10, 0.35 (39%) in optB88-vdW and 0.16 (18%) in RPBE. On average rev-vdW-DF2 put the 7 from the gas 0.56 eV (77%) too low, the 5 splittings on the surface 0.29 eV (31%) too low and the 3 recombinations 0.28 eV (22%) too high. In rev-vdW-DF2, 29 differences between them of over 0.2 eV (0.87 on average) were 58% off, and 86% had the right sign. So rev-vdW-DF2 missed our pass mark (0.2 eV and 25%, with differences under 50% off and 85% right in sign). RPBE met it. Trends between faces are barely tested. No measured case had a halogen, a precursor or a large ligand, or was on Mo or a silicide.", "In all 26 whole reactions that were checked against tabulated enthalpies (of metal halides, carbonyls and RuO₄), all four methods put the way from the gaseous precursor to the film too far uphill, by a mean 1.6 to 1.9 eV a molecule (47% to 57% of the mean size). Their spread doesn't show this error, and how it's shared among the steps is unknown.", "A random 162 steps were searched again on PET-MAD alone, about three times as hard and from another seed. In rev-vdW-DF2 its top was over 0.1 eV lower (about 14% of a typical barrier) in 24, and that much higher in 11. Only 10 of the lower ones were converged saddles that lead to the products, and those were at most 0.5 eV lower.", "As a test of the program alone, VASP made r²SCAN+rVV10 single points on the same structures for 1099 steps of smaller fragments without spin. Its barriers differed from our DFT code's by a mean 0.004 eV (0.6% of their mean size), and by at most 0.03."], "outcome": "The top is a saddle that was converged on DFT's forces, with a negative curvature along its mode. DFT relaxations from its two sides gave the structures before and after it. Those could stop at 0.05 eV/Å, so either may be a shelf and no true minimum.", "top_above_the_reactants_eV": {"r²SCAN+rVV10": 0.64, "optB88-vdW": 0.44, "RPBE": 0.52}, "reaction_energy_eV": {"rev-vdW-DF2": -1.96, "r²SCAN+rVV10": -2.11, "optB88-vdW": -1.9, "RPBE": -1.92, "range": "0.21 eV, 11% of their mean size (0.21 eV without RPBE)", "signs": "agree"}, "rates": {"about": "By transition-state theory, at kT/h over the highest in free energy of the top and the two sides, with no tunnelling, diffusion or count of equivalent paths. Where two fragments meet, a constant is per site, and is to be multiplied by both coverages. The adsorbate's atoms vibrate harmonically on a rigid slab, with imaginary modes and those under 50 cm⁻¹ raised to that, which understates the entropy of what is loosely bound.", "°C": [200, 300, 400], "forward": {"rev-vdW-DF2_zero_point_change_to_the_top_eV": -0.01, "rev-vdW-DF2_prefactor_over_the_top_at_300_°C_per_s": "7.8e+12", "log10_rate_constant_per_s": {"rev-vdW-DF2": [7.6, 8.5, 9.2], "r²SCAN+rVV10": [6.2, 7.4, 8.3], "optB88-vdW": [8.4, 9.2, 9.8], "RPBE": [7.4, 8.4, 9.1], "range": [2.2, 1.8, 1.5], "range_without_RPBE": [2.2, 1.8, 1.5]}}, "backward": {"rev-vdW-DF2_zero_point_change_to_the_top_eV": -0.03, "rev-vdW-DF2_prefactor_over_the_top_at_300_°C_per_s": "1.9e+13", "log10_rate_constant_per_s": {"rev-vdW-DF2": [-12.7, -8.2, -4.9], "r²SCAN+rVV10": [-15.7, -10.6, -7.0], "optB88-vdW": [-11.3, -7.0, -4.0], "RPBE": [-12.4, -7.9, -4.7], "range": [4.4, 3.6, 3.0], "range_without_RPBE": [4.4, 3.6, 3.0]}}}, "in_rev-vdW-DF2": {"apart": {"MoI4*": "Mo to 1 Mo and 2 Si; I to 2 Mo; I to 1 Si (×2)", "Si*": "Si to 3 Mo and 3 Si", "MoI3*": "Mo to 3 Mo and 3 Si; I to 2 Mo (×2)", "SiI*": "Si to 2 Mo and 1 Si"}, "along_the_path": {"before": {"eV_against_the_top_on_the_structures_mesh": -0.59, "parting_Mo1–I2_Å": 2.79, "forming_I2–Si6_Å": 3.83, "bonded": "Mo to 1 Mo and 2 Si; I to 1 Si (×2); I to 2 Mo; Si to 3 Mo and 3 Si"}, "top": {"eV_against_the_top_on_the_structures_mesh": 0.0, "parting_Mo1–I2_Å": 3.89, "forming_I2–Si6_Å": 2.73, "bonded": "Mo to 1 Mo and 2 Si; I to 2 Mo; Si to 2 Mo and 3 Si"}, "after": {"eV_against_the_top_on_the_structures_mesh": -0.33, "parting_Mo1–I2_Å": 5.58, "forming_I2–Si6_Å": 2.49, "bonded": "Mo to 1 Mo and 2 Si; I to 1 Si (×2); I to 1 Mo; Si to 3 Mo and 3 Si"}}, "at_the_top": {"bonds_to_the_slab_Å": {"Mo1–Si(s)": [2.46, 2.46], "Mo1–Mo(s)": [2.53], "I5–Mo(s)": [2.8, 3.23], "Si6–Si(s)": [2.38, 2.67, 2.67], "Si6–Mo(s)": [3.17, 3.17]}, "own_bonds_Å": {"Mo1–I3": 2.71, "Mo1–I4": 2.71, "Mo1–I5": 2.79, "I2–Si6": 2.73}, "bader_charge_e": -0.53, "bader_charges_e": {"Mo1": 0.53, "I2": -0.38, "I3": -0.31, "I4": -0.31, "I5": -0.29, "Si6": 0.23}, "work_function_eV": {"clean": 4.92, "with_it": 5.19}, "d_band_centre_of_the_bonded_atoms_when_clean_eV": -0.32, "largest_move_of_a_slab_atom_Å": 0.27, "wavenumbers_cm-1": "58i 16 25 31 35 50 58 60 67 82 112 113 124 161 188 225 233 264", "structure_Å": "Mo1 0.00 0.00 1.64; I2 -2.53 -2.75 2.75; I3 1.85 -1.69 2.69; I4 -1.83 1.70 2.70; I5 1.89 2.05 1.82; Si6 -3.97 -4.28 1.01; Mo(s) 0.56 0.60 -0.75; Si(s) -0.05 -1.88 0.05; Si(s) -1.87 -0.19 0.05; Mo(s) 2.45 2.64 -0.86; Si(s) -3.12 -3.35 -1.00; Mo(s) -5.85 -2.70 -1.00; Mo(s) -2.26 -6.03 -1.00; Si(s) -6.35 -5.02 0.03; Si(s) -4.54 -6.70 0.03"}}, "run_times": ["a search for a fragment's poses with the learned potential PET-MAD (59 atoms): 1,057 s on 16 vCPUs (AMD EPYC).", "a search for a step's saddles with the learned potential PET-MAD (60 atoms): 1,983 s on 16 vCPUs (AMD EPYC).", "rev-vdW-DF2 search for a saddle and its ends in our DFT code, with the learned potential PET-MAD choosing the steps, 2 runs (60 atoms): 619 to 737 s each on 16 vCPUs (AMD EPYC, Intel Xeon).", "rev-vdW-DF2 relaxation of a slab in our DFT code (54 atoms): 20 s on 16 vCPUs (AMD EPYC).", "rev-vdW-DF2 single point on a slab in our DFT code, with a search for lower electronic states, 3 runs (54 to 60 atoms): 17 to 223 s each on 16 vCPUs (AMD EPYC, Intel Xeon).", "r²SCAN+rVV10 single point on a slab in our DFT code, with a search for lower electronic states, 2 runs (54 to 60 atoms): 51 to 102 s each on 16 vCPUs (AMD EPYC).", "optB88-vdW single point on a slab in our DFT code, with a search for lower electronic states, 2 runs (54 to 60 atoms): 41 to 55 s each on 16 vCPUs (Intel Xeon).", "RPBE single point on a slab in our DFT code, with a search for lower electronic states, 2 runs (54 to 60 atoms): 34 to 41 s each on 16 vCPUs (AMD EPYC, Intel Xeon).", "searches for saddles and their ends with a learned potential, and not DFT (60 atoms): 31 s on one shared H100.", "rev-vdW-DF2 force constants of an adsorbate by finite differences in our DFT code (60 atoms): 393 s on 16 vCPUs (Intel Xeon)."]}